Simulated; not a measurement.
{"formula": "Cs3VBr7", "space_group": "P4/mbm", "property": "relaxed structure and formation energy", "method": {"name": "r²SCAN+U+rVV10 (U = 1 eV on V)", "program": "dft", "known_error": "On oxides and halides with a U in our tests, it missed measured formation enthalpies by 0.03 eV per atom and volumes by 2% on average. Its competing phases and elements may have used any of our builds. Put on one zero, their energies agreed within 0.13 meV per atom in nine of ten, but about one magnetic run in fifty ended in another state."}, "notes": ["A learned potential took the relaxation's first steps, and DFT finished it. No distortion of lower symmetry was looked for, except any that an order of spins or orbitals brings, so the crystal may be unstable against one.", "The hull is built from a list of measured and predicted phases of these elements, in the same method. Most of those were relaxed by a learned potential and then loosely by DFT, which in a few left the potential's cell as it was.", "The energies of the metals with a U, and of O₂, F₂ and Cl₂, each have a shift that is fitted to measured formation enthalpies.", "A label such as Cs1 counts that element's sites, in the structure's order.", "The formation energy is relative to bcc Cs, V's fitted energy and solid Br₂.", "Our list of phases has no other structure of this formula, so none was compared.", "In our tests on five chlorides and bromides, the gap in r²SCAN with a U was up to 1.5 eV too narrow.", "r²SCAN+U+rVV10 can choose the wrong magnetic order, or give one to a crystal that really has none.", "A U can give moments to a compound with one d electron that really has none, as it does the metal SrVO₃, and VO₂, whose ions really pair."], "caution": "Some of these results are doubtful; see the notes after them.", "structure": {"cell": {"a": 10.388, "c": 7.403}, "sites": [["Cs", "2a", 0, 0, 0], ["Cs", "4h", 0.1766, 0.6766, 0.5], ["V", "2d", 0, 0.5, 0], ["Br", "2b", 0, 0, 0.5], ["Br", "4g", 0.1694, 0.6694, 0], ["Br", "8k", 0.381, 0.881, 0.2363]], "relaxed_in": "r²SCAN+U+rVV10 (U = 1 eV on V)", "before_relaxation": {"source": "a calculated one from the Alexandria database", "space_group": "P4/mbm", "cell": {"a": 10.716, "c": 7.611}, "sites": [["Cs", "2a", 0, 0, 0], ["Cs", "4h", 0.1772, 0.6772, 0.5], ["V", "2d", 0, 0.5, 0], ["Br", "2b", 0, 0, 0.5], ["Br", "4g", 0.1653, 0.6653, 0], ["Br", "8k", 0.3839, 0.8839, 0.2321]]}}, "values": {"formation_energy_eV_per_atom": -1.517, "energy_above_hull_meV_per_atom": 48, "band_gap_eV": 0.55, "gap_is_direct": false, "least_direct_gap_eV": 0.56, "density_g_per_cm3": 4.19, "volume_Å3_per_atom": 36.31, "magnetic_order": "ferromagnetic", "kind_of_order_is_decided_in_this_method": false, "net_moment_μB_per_formula_unit": 1.0, "dimensions_of_bonding": 3, "is_polar": false, "nearest_neighbours_Å": {"V–Br": 2.47, "Cs–Br": 3.58}, "neighbours": {"Cs1": "6 Br (2 at 3.70 and 4 at 3.86 Å) [CsBr₆ octahedron; 8 more Br at 4.50 Å]", "Cs2": "10 Br at 3.58 to 3.83 Å", "V": "6 Br (4 at 2.47 and 2 at 2.49 Å) [VBr₆ octahedron]", "Br1": "6 Cs (2 at 3.70 and 4 at 3.83 Å)", "Br2": "1 V at 2.49 Å and 4 Cs (2 at 3.70 and 2 at 3.86 Å)", "Br3": "1 V at 2.47 Å and 3 Cs (1 at 3.58 and 2 at 3.69 Å)"}, "lowest_mixture_of_other_formulas": [{"formula": "Cs3V2Br9", "space_group": "P6_3/mmc", "share_of_atoms": 0.636, "formation_energy_eV_per_atom": -1.555, "structure_is_by_analogy": true}, {"formula": "CsBr", "space_group": "Pm-3m", "share_of_atoms": 0.182, "formation_energy_eV_per_atom": -2.06, "structure_is_from": "the Materials Project"}, {"formula": "CsBr3", "space_group": "Pnma", "share_of_atoms": 0.182, "formation_energy_eV_per_atom": -1.102, "structure_is_from": "the Materials Project"}], "energy_above_that_mixture_meV_per_atom": 48}, "notes_on_the_results": {"notes": ["Another state ties with parallel spins, which are shown by convention.", "The relaxed crystal is itself among the listed phases, one from Alexandria.", "The magnetic order is undecided, since the lowest states are too close to rank with confidence. The spins lie 7.3 Å or more apart and hardly couple, so they would be paramagnetic at all but the lowest temperatures.", "The gap depends on the order: in r²SCAN+U+rVV10 and on the same k-points, another state, with opposed spins and no net moment, has a gap that is 0.23 eV wider.", "Occupations of the d shells' natural orbitals, out of 1 for each spin, with U = 1 eV on V: V, majority 0.99, 0.46, 0.45, 0.22, 0.20 and minority 0.36, 0.35, 0.15, 0.14, 0.10.", "The electrons with a U may settle in several states, and this is the lowest that a search found in this cell.", "The band gap is indirect, from M to Γ. Both edges of the gap belong to the majority spin. The least direct gap within one spin lies at Γ."]}, "run_times": {"relaxation_and_ground_state": ["The learned potential PET-OMat, first guess at the structure, which DFT may not use (22 atoms): 9 s on 4 vCPUs (Intel Xeon).", "r²SCAN+U+rVV10 single point, 8 runs (spin-polarised): from 10 s (22 atoms, 16 k-points, light settings) to 42 s (22 atoms, 64 k-points) on 16 vCPUs, summing to 2.6 min.", "r²SCAN+U+rVV10 single point, 4 runs (22 atoms, light settings): from 17 s (16 k-points) to 32 s (16 k-points, spin-polarised) on 4 vCPUs, summing to 93 s.", "r²SCAN+U+rVV10 search for the lowest filling of the orbitals, 2 runs (22 atoms, 4 k-points, spin-polarised, light settings): 47 s to 6.5 min each on 4 vCPUs.", "r²SCAN+U+rVV10 relaxation, 4 runs (spin-polarised): from 21 s (22 atoms, 72 k-points, 2 steps) to 33 s (44 atoms, 36 k-points, 2 steps) on 16 vCPUs, summing to 1.9 min.", "r²SCAN+U+rVV10 single point with band energies, 2 runs (22 atoms, 72 k-points, spin-polarised): 23 s (bands at 11 k-points) and 39 s (bands at 39 k-points) on 16 vCPUs (AMD EPYC).", "Together these used 2.0 vCPU-hours."]}}